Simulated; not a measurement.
{"series": "the step X• + HCl → X–Cl + H (X is the site's own atom), at the dangling bonds in a stack of HfO₂/SiO₂ on Si₀.₇₅Ge₀.₂₅(001)", "what_changes": "the site", "about": "These values are gathered from the members' own records, and the series may have further members that aren't given here. A pair of members is compared in the methods that have both. The methods disagree on it if two put it in opposite orders, each by more than any stated margin, and it's otherwise too close to tell if one is within that margin. Signs are counted likewise. A percentage is null where the mean size is within the margin. Agreement between methods doesn't show that they're right.", "quantities": [{"quantity": "the reaction energy, in eV", "methods_and_checks": ["Plane-wave PAW DFT, with waves that fade out about a cutoff of 510 eV and end at 561, the one k-point (¼, ¼, ¼) and 0.01 eV of Gaussian smearing. A learned potential proposed each route, and r²SCAN and HSE06 each relaxed its ends and its elastic band, unless a member's note says otherwise. The other hybrids are single points on HSE06's path, and the other functionals on r²SCAN's. Each member has its own lowest route, so the partner atoms can differ, as well as what the series changes. A route has a start and an end. Each is this route's own local minimum, with the reactants or the products side by side, and their lowest form can lie well under it. A site alone was relaxed once from the clean stack's structure, with no search for lower forms. Against 10 measured activation energies of H₂'s reaction with dangling bonds and of the H's loss, with zero-point terms, HSE06 was 0.35 eV off on average (16% of their size). That missed our marks, but beat predicting no change between like cases. The others' mean misses were: HISS 0.36 eV (17%), r²SCAN 0.39 eV (18%). At the Si and Ge of a channel, its barriers counted from H₂ in the gas were on average 0.33 eV too low (21%), and its energies to free an H atom 0.48 eV too high (18%). Some of the measured barriers count from H₂ dissolved in the oxide, which could move that first error by 0.1 eV (6%) either way. Those are all in Si, SiGe, SiC or SiO₂, and no other material's, passivant's or step's energy was checked."], "members": [{"member": "a dangling bond on Si, backed by one Ge, one O and one Si, at H102, 0.6 Å into the Si₀.₇₅Ge₀.₂₅ from interface 1, the upper (001) face of Si₀.₇₅Ge₀.₂₅ under SiO₂", "note": "In r²SCAN the molecule starts bonded to Hf140, 0.72 eV under the separated parts, so the barrier from the start includes freeing it from there. In r²SCAN the H that is given off ends bonded to Si84, and not as a free atom. In r²SCAN the program warned that an end may lie above its minimum, which would make the barrier from it too low. The hybrids' values are single points on r²SCAN's path. In r²SCAN another route's end, with the products placed otherwise, lies 0.81 eV under this one's, so the barrier from there is that much higher.", "HSE06": 0.66, "HISS": 0.68, "LC-ωPBE": 0.69, "r²SCAN": 0.58, "r²SCAN+rVV10": 0.58, "RPBE": 0.88}, {"member": "a dangling bond on Si, backed by two Ge and one Si, at H116, 0.6 Å into the Si₀.₇₅Ge₀.₂₅ from interface 4, the lower (001) face of Si₀.₇₅Ge₀.₂₅ under SiO₂", "note": "In HSE06 and r²SCAN the H that is given off ends bonded to Si12, and not as a free atom.", "HSE06": -0.34, "HISS": -0.3, "LC-ωPBE": -0.24, "r²SCAN": -0.44, "r²SCAN+rVV10": -0.43, "RPBE": -0.4}], "agreement": {"margin": 0.05, "all methods": {"on_each_member's_sign": {"agree": 2, "disagree": 0}, "on_each_pair's_order": {"agree": 1, "disagree": 0}}, "HISS against HSE06": {"on_each_member's_sign": {"agree": 2, "disagree": 0}, "on_each_pair's_order": {"agree": 1, "disagree": 0}, "mean_difference": 0.03, "mean_absolute_difference_as_percent_of_the_mean_size": 6.0, "mean_absolute_difference_in_changes_between_members_as_percent_of_their_mean_size": 2.0}, "LC-ωPBE against HSE06": {"on_each_member's_sign": {"agree": 2, "disagree": 0}, "on_each_pair's_order": {"agree": 1, "disagree": 0}, "mean_difference": 0.065, "mean_absolute_difference_as_percent_of_the_mean_size": 13.0, "mean_absolute_difference_in_changes_between_members_as_percent_of_their_mean_size": 7.0}, "r²SCAN against HSE06": {"on_each_member's_sign": {"agree": 2, "disagree": 0}, "on_each_pair's_order": {"agree": 1, "disagree": 0}, "mean_difference": -0.09, "mean_absolute_difference_as_percent_of_the_mean_size": 18.0, "mean_absolute_difference_in_changes_between_members_as_percent_of_their_mean_size": 2.0}, "r²SCAN+rVV10 against HSE06": {"on_each_member's_sign": {"agree": 2, "disagree": 0}, "on_each_pair's_order": {"agree": 1, "disagree": 0}, "mean_difference": -0.085, "mean_absolute_difference_as_percent_of_the_mean_size": 17.0, "mean_absolute_difference_in_changes_between_members_as_percent_of_their_mean_size": 1.0}, "RPBE against HSE06": {"on_each_member's_sign": {"agree": 2, "disagree": 0}, "on_each_pair's_order": {"agree": 1, "disagree": 0}, "mean_difference": 0.08, "mean_absolute_difference_as_percent_of_the_mean_size": 28.0, "mean_absolute_difference_in_changes_between_members_as_percent_of_their_mean_size": 28.0}}}, {"quantity": "the reaction energy between the separated reactants and products, in eV", "methods_and_checks": ["Plane-wave PAW DFT, with waves that fade out about a cutoff of 510 eV and end at 561, the one k-point (¼, ¼, ¼) and 0.01 eV of Gaussian smearing. A learned potential proposed each route, and r²SCAN and HSE06 each relaxed its ends and its elastic band, unless a member's note says otherwise. The other hybrids are single points on HSE06's path, and the other functionals on r²SCAN's. Each member has its own lowest route, so the partner atoms can differ, as well as what the series changes. A route has a start and an end. Each is this route's own local minimum, with the reactants or the products side by side, and their lowest form can lie well under it. A site alone was relaxed once from the clean stack's structure, with no search for lower forms. Against 10 measured activation energies of H₂'s reaction with dangling bonds and of the H's loss, with zero-point terms, HSE06 was 0.35 eV off on average (16% of their size). That missed our marks, but beat predicting no change between like cases. The others' mean misses were: HISS 0.36 eV (17%), r²SCAN 0.39 eV (18%). At the Si and Ge of a channel, its barriers counted from H₂ in the gas were on average 0.33 eV too low (21%), and its energies to free an H atom 0.48 eV too high (18%). Some of the measured barriers count from H₂ dissolved in the oxide, which could move that first error by 0.1 eV (6%) either way. Those are all in Si, SiGe, SiC or SiO₂, and no other material's, passivant's or step's energy was checked."], "members": [{"member": "a dangling bond on Si, backed by one Ge, one O and one Si, at H102, 0.6 Å into the Si₀.₇₅Ge₀.₂₅ from interface 1, the upper (001) face of Si₀.₇₅Ge₀.₂₅ under SiO₂", "note": "In r²SCAN the molecule starts bonded to Hf140, 0.72 eV under the separated parts, so the barrier from the start includes freeing it from there. In r²SCAN the H that is given off ends bonded to Si84, and not as a free atom. In r²SCAN the program warned that an end may lie above its minimum, which would make the barrier from it too low. The hybrids' values are single points on r²SCAN's path. In r²SCAN another route's end, with the products placed otherwise, lies 0.81 eV under this one's, so the barrier from there is that much higher.", "HSE06": 0.79, "HISS": 0.65, "LC-ωPBE": 0.6, "r²SCAN": 0.65, "r²SCAN+rVV10": 0.42, "RPBE": 1.35}, {"member": "a dangling bond on Si, backed by two Ge and one O, at H114, 0.4 Å into the Si₀.₇₅Ge₀.₂₅ from interface 4, the lower (001) face of Si₀.₇₅Ge₀.₂₅ under SiO₂", "note": "In HSE06 and r²SCAN the H that is given off ends bonded to Hf266, and not as a free atom.", "HSE06": 0.2, "HISS": 0.08, "LC-ωPBE": 0.07, "r²SCAN": 0.11, "r²SCAN+rVV10": -0.1, "RPBE": 0.6}, {"member": "a dangling bond on Si, backed by two Ge and one Si, at H116, 0.6 Å into the Si₀.₇₅Ge₀.₂₅ from interface 4, the lower (001) face of Si₀.₇₅Ge₀.₂₅ under SiO₂", "note": "In HSE06 and r²SCAN the H that is given off ends bonded to Si12, and not as a free atom.", "HSE06": 1.52, "HISS": 1.4, "LC-ωPBE": 1.36, "r²SCAN": 1.37, "r²SCAN+rVV10": 1.11, "RPBE": 2.09}, {"member": "a dangling bond on Si, backed by two Si and one Ge, at H104, 0.4 Å into the Si₀.₇₅Ge₀.₂₅ from interface 1, the upper (001) face of Si₀.₇₅Ge₀.₂₅ under SiO₂", "note": "In HSE06 and r²SCAN the H that is given off ends bonded to Hf140, and not as a free atom. In HSE06 and r²SCAN the program warned that an end may lie above its minimum, which would make the barrier from it too low. The two paths differ in whether Hf140–O286 changes, so some of the functionals' spread may come from that.", "HSE06": 0.51, "HISS": 0.41, "LC-ωPBE": 0.39, "r²SCAN": 0.45, "r²SCAN+rVV10": 0.25, "RPBE": 0.87}], "agreement": {"margin": 0.05, "all methods": {"on_each_member's_sign": {"agree": 3, "disagree": 1}, "on_each_pair's_order": {"agree": 6, "disagree": 0}}, "HISS against HSE06": {"on_each_member's_sign": {"agree": 4, "disagree": 0}, "on_each_pair's_order": {"agree": 6, "disagree": 0}, "mean_difference": -0.12, "mean_absolute_difference_as_percent_of_the_mean_size": 15.9, "mean_absolute_difference_in_changes_between_members_as_percent_of_their_mean_size": 2.8}, "LC-ωPBE against HSE06": {"on_each_member's_sign": {"agree": 4, "disagree": 0}, "on_each_pair's_order": {"agree": 6, "disagree": 0}, "mean_difference": -0.15, "mean_absolute_difference_as_percent_of_the_mean_size": 19.9, "mean_absolute_difference_in_changes_between_members_as_percent_of_their_mean_size": 5.7}, "r²SCAN against HSE06": {"on_each_member's_sign": {"agree": 4, "disagree": 0}, "on_each_pair's_order": {"agree": 6, "disagree": 0}, "mean_difference": -0.11, "mean_absolute_difference_as_percent_of_the_mean_size": 14.6, "mean_absolute_difference_in_changes_between_members_as_percent_of_their_mean_size": 7.5}, "r²SCAN+rVV10 against HSE06": {"on_each_member's_sign": {"agree": 3, "disagree": 1}, "on_each_pair's_order": {"agree": 6, "disagree": 0}, "mean_difference": -0.335, "mean_absolute_difference_as_percent_of_the_mean_size": 44.4, "mean_absolute_difference_in_changes_between_members_as_percent_of_their_mean_size": 12.3}, "RPBE against HSE06": {"on_each_member's_sign": {"agree": 4, "disagree": 0}, "on_each_pair's_order": {"agree": 6, "disagree": 0}, "mean_difference": 0.472, "mean_absolute_difference_as_percent_of_the_mean_size": 62.6, "mean_absolute_difference_in_changes_between_members_as_percent_of_their_mean_size": 18.6}}}, {"quantity": "the barrier from the start, in eV", "methods_and_checks": ["Plane-wave PAW DFT, with waves that fade out about a cutoff of 510 eV and end at 561, the one k-point (¼, ¼, ¼) and 0.01 eV of Gaussian smearing. A learned potential proposed each route, and r²SCAN and HSE06 each relaxed its ends and its elastic band, unless a member's note says otherwise. The other hybrids are single points on HSE06's path, and the other functionals on r²SCAN's. Each member has its own lowest route, so the partner atoms can differ, as well as what the series changes. A route has a start and an end. Each is this route's own local minimum, with the reactants or the products side by side, and their lowest form can lie well under it. A site alone was relaxed once from the clean stack's structure, with no search for lower forms. Against 10 measured activation energies of H₂'s reaction with dangling bonds and of the H's loss, with zero-point terms, HSE06 was 0.35 eV off on average (16% of their size). That missed our marks, but beat predicting no change between like cases. The others' mean misses were: HISS 0.36 eV (17%), r²SCAN 0.39 eV (18%). At the Si and Ge of a channel, its barriers counted from H₂ in the gas were on average 0.33 eV too low (21%), and its energies to free an H atom 0.48 eV too high (18%). Some of the measured barriers count from H₂ dissolved in the oxide, which could move that first error by 0.1 eV (6%) either way. Those are all in Si, SiGe, SiC or SiO₂, and no other material's, passivant's or step's energy was checked."], "members": [{"member": "a dangling bond on Si, backed by two Ge and one O, at H114, 0.4 Å into the Si₀.₇₅Ge₀.₂₅ from interface 4, the lower (001) face of Si₀.₇₅Ge₀.₂₅ under SiO₂", "note": "In HSE06 and r²SCAN the H that is given off ends bonded to Hf266, and not as a free atom.", "HSE06": 0.87, "HISS": 1.0, "LC-ωPBE": 1.15, "r²SCAN": 0.82, "r²SCAN+rVV10": 0.84, "RPBE": 0.69}, {"member": "a dangling bond on Si, backed by two Ge and one Si, at H116, 0.6 Å into the Si₀.₇₅Ge₀.₂₅ from interface 4, the lower (001) face of Si₀.₇₅Ge₀.₂₅ under SiO₂", "note": "In HSE06 and r²SCAN the H that is given off ends bonded to Si12, and not as a free atom."}, {"member": "a dangling bond on Si, backed by two Si and one Ge, at H104, 0.4 Å into the Si₀.₇₅Ge₀.₂₅ from interface 1, the upper (001) face of Si₀.₇₅Ge₀.₂₅ under SiO₂", "note": "In HSE06 and r²SCAN the H that is given off ends bonded to Hf140, and not as a free atom. In HSE06 and r²SCAN the program warned that an end may lie above its minimum, which would make the barrier from it too low. The two paths differ in whether Hf140–O286 changes, so some of the functionals' spread may come from that.", "HSE06": 1.28, "HISS": 1.43, "LC-ωPBE": 1.66, "r²SCAN": 1.24, "r²SCAN+rVV10": 1.26, "RPBE": 1.1}]}, {"quantity": "the top's height over the separated reactants, with the site neutral, any molecule in the gas and any carrier at the band edge of Si₀.₇₅Ge₀.₂₅, in eV", "methods_and_checks": ["Plane-wave PAW DFT, with waves that fade out about a cutoff of 510 eV and end at 561, the one k-point (¼, ¼, ¼) and 0.01 eV of Gaussian smearing. A learned potential proposed each route, and r²SCAN and HSE06 each relaxed its ends and its elastic band, unless a member's note says otherwise. The other hybrids are single points on HSE06's path, and the other functionals on r²SCAN's. Each member has its own lowest route, so the partner atoms can differ, as well as what the series changes. A route has a start and an end. Each is this route's own local minimum, with the reactants or the products side by side, and their lowest form can lie well under it. A site alone was relaxed once from the clean stack's structure, with no search for lower forms. Against 10 measured activation energies of H₂'s reaction with dangling bonds and of the H's loss, with zero-point terms, HSE06 was 0.35 eV off on average (16% of their size). That missed our marks, but beat predicting no change between like cases. The others' mean misses were: HISS 0.36 eV (17%), r²SCAN 0.39 eV (18%). At the Si and Ge of a channel, its barriers counted from H₂ in the gas were on average 0.33 eV too low (21%), and its energies to free an H atom 0.48 eV too high (18%). Some of the measured barriers count from H₂ dissolved in the oxide, which could move that first error by 0.1 eV (6%) either way. Those are all in Si, SiGe, SiC or SiO₂, and no other material's, passivant's or step's energy was checked."], "members": [{"member": "a dangling bond on Si, backed by two Ge and one O, at H114, 0.4 Å into the Si₀.₇₅Ge₀.₂₅ from interface 4, the lower (001) face of Si₀.₇₅Ge₀.₂₅ under SiO₂", "note": "In HSE06 and r²SCAN the H that is given off ends bonded to Hf266, and not as a free atom.", "HSE06": 0.6, "HISS": 0.64, "LC-ωPBE": 0.87, "r²SCAN": 0.3, "r²SCAN+rVV10": 0.01, "RPBE": 0.9}, {"member": "a dangling bond on Si, backed by two Ge and one Si, at H116, 0.6 Å into the Si₀.₇₅Ge₀.₂₅ from interface 4, the lower (001) face of Si₀.₇₅Ge₀.₂₅ under SiO₂", "note": "In HSE06 and r²SCAN the H that is given off ends bonded to Si12, and not as a free atom."}, {"member": "a dangling bond on Si, backed by two Si and one Ge, at H104, 0.4 Å into the Si₀.₇₅Ge₀.₂₅ from interface 1, the upper (001) face of Si₀.₇₅Ge₀.₂₅ under SiO₂", "note": "In HSE06 and r²SCAN the H that is given off ends bonded to Hf140, and not as a free atom. In HSE06 and r²SCAN the program warned that an end may lie above its minimum, which would make the barrier from it too low. The two paths differ in whether Hf140–O286 changes, so some of the functionals' spread may come from that.", "HSE06": 0.88, "HISS": 0.95, "LC-ωPBE": 1.24, "r²SCAN": 0.62, "r²SCAN+rVV10": 0.35, "RPBE": 1.13}]}]}